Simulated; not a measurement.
{"formula": "SnHPO3", "space_group": "Cc", "property": "orbital make-up of the electronic states", "method": {"name": "r²SCAN+rVV10, with Löwdin's projections of the states", "program": "our DFT code", "known_error": "In our tests on 61 crystals, our DFT code and VASP agreed within 0.05 eV on a centre and 1 point on a share nine times in ten, but another choice of orbitals often changes a share by 10 to 60% of itself, and typically moves a centre by 0.1 eV, or by 0.3 for an early metal's d and 0.7 for a metal's p."}, "notes": ["Our DFT code projects the states on free atoms' orbitals, made orthogonal by Löwdin's method, and our own script averages over energy, so counts and shares are approximate.", "A shell's centre is the mean energy of the middle 80% of its filled states, over all its element's atoms, and its marks are the means around their 10% and 90% points. Its count includes its share of the bonds, so a formally empty shell has one too.", "What a shell has below the lowest energy that is counted, as in the 2s bands of N, O and F, is left out, so its count can be short.", "Energies are from the valence-band top, and states are counted down to −12 eV, or −17 for Sn 5s. A shell may have gaps between its marks, so its centre is a mean and needn't be a level. Weight in a distant band can pull a mark far out, and the centre too.", "The shares of the highest filled and the lowest empty state are means over any states that are degenerate with them. Those within 0.3 eV can differ, since a flatter band nearby can outweigh that state.", "The rest of the states lies in shells that aren't named, such as most elements' outer s, or in no orbital, as between the atoms.", "These states are calculated without spin–orbit coupling, which would split Sn 5p.", "The remaining notes are on the crystal's structure and ground state.", "The gap in r²SCAN+rVV10 is typically 20 to 30% too narrow, by our tests."], "values": {"filled_shells": {"Sn 5s": {"electrons_per_atom": 1.7, "centre_eV": -3.55, "lower_mark_eV": -8.7, "upper_mark_eV": -0.4}, "Sn 5p": {"electrons_per_atom": 1.1, "centre_eV": -3.51, "lower_mark_eV": -7.6, "upper_mark_eV": -0.6}, "H 1s": {"electrons_per_atom": 1.1, "centre_eV": -5.13, "lower_mark_eV": -9.7, "upper_mark_eV": -1.9}, "P 3p": {"electrons_per_atom": 1.5, "centre_eV": -6.39, "lower_mark_eV": -8.5, "upper_mark_eV": -3.9}, "O 2p": {"electrons_per_atom": 5.0, "centre_eV": -3.98, "lower_mark_eV": -7.7, "upper_mark_eV": -1.8}}, "shares_within_0.3_eV_of_the_valence_band_top_percent": {"Sn 5s": 44, "O 2p": 36, "Sn 5p": 16, "H 1s": 1, "P 3p": 1, "the rest": 2}, "shares_within_0.3_eV_of_the_conduction_band_bottom_percent": {"Sn 5p": 65, "O 2p": 9, "P 3p": 4, "H 1s": 3, "Sn 5s": 3, "the rest": 16}, "shares_of_the_highest_filled_state_percent": {"Sn 5s": 47, "O 2p": 35, "Sn 5p": 16, "the rest": 2}, "shares_of_the_lowest_empty_state_percent": {"Sn 5p": 65, "O 2p": 9, "P 3p": 4, "H 1s": 4, "Sn 5s": 3, "the rest": 16}}, "structure": {"cell": {"a": 7.053, "b": 12.112, "c": 4.649, "beta": 122.48}, "sites": [["Sn", "4a", 0, 0.1333, 0], ["H", "4a", 0.055, 0.44, 0.5662], ["P", "4a", 0.3983, 0.1381, 0.8413], ["O", "4a", 0.0363, 0.2803, 0.2772], ["O", "4a", 0.2231, 0.0745, 0.5239], ["O", "4a", 0.2953, 0.1937, 0.0248]], "relaxed_in": "r²SCAN+rVV10", "starting_structure": "a measured one from the Crystallography Open Database"}, "ground_state": {"method": "r²SCAN+rVV10", "program": "our DFT code", "energy_above_hull_meV_per_atom": 6, "magnetic_order": "none"}, "run_times": {"this_property": ["Our DFT code, r²SCAN+rVV10 single point with density of states (12 atoms, 6×6×6 k-mesh, 13×13×13 k-mesh for the density of states): 84 s on 16 vCPUs (AMD EPYC)."]}}